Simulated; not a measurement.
{"formula": "Fe14RuIr", "space_group": "Cmmm", "property": "Bader charges", "method": {"name": "r²SCAN, with Bader's analysis of the density", "program": "our DFT code", "known_error": "In our tests on over 100 crystals, our DFT code's and VASP's mean charges of an element differed by 0.01 e in the median, and by about 0.3 e at most, in perchlorates, where our DFT code's match a calculation with all the electrons."}, "notes": ["Sites are numbered by element in the order of the structure's list, and are given only where an element's atoms differ by 0.05 e or more.", "A Bader charge is not an oxidation state: in a salt it's usually smaller, and in an alloy it also counts how the atoms share the space.", "Our own script averages the atoms' charges, and gives any maximum of the density on a bond between two like atoms of a non-metal or metalloid to those atoms.", "Electrons between the atoms, as in an electride, count as an atom's unless the density has a maximum there.", "The values leave out spin–orbit coupling.", "The remaining notes are on the crystal's structure and ground state.", "r²SCAN puts the magnetic metals Cr, Fe and Co too low in energy beside many of their compounds, so one that has been made can seem unstable, most of all where that element is among its competing phases.", "The magnetic orders were compared without spin–orbit coupling, which is strong on Ru, and can change which is lowest.", "r²SCAN can give a metal moments that are too large, or that the real one lacks, and can choose the wrong order."], "values": {"mean_charges_e": {"Fe": 0.13, "Ru": -0.6, "Ir": -1.18}, "charges_of_unlike_sites_e": {"Fe1": -0.02, "Fe2": -0.02, "Fe3": 0.03, "Fe4": 0.34, "Fe5": 0.1, "Fe6": 0.16}, "mean_basin_volumes_Å3": {"Fe": 11.5, "Ru": 15.8, "Ir": 18.2}}, "structure": {"cell": {"a": 5.807, "b": 8.238, "c": 8.143}, "sites": [["Fe", "2a", 0, 0, 0], ["Fe", "2b", 0.5, 0, 0], ["Fe", "4e", 0.25, 0.25, 0], ["Fe", "4f", 0.25, 0.25, 0.5], ["Fe", "8n", 0, 0.2494, 0.246], ["Fe", "8o", 0.2519, 0, 0.2432], ["Ru", "2c", 0.5, 0, 0.5], ["Ir", "2d", 0, 0, 0.5]], "relaxed_in": "r²SCAN", "starting_structure": "a calculated one from the Alexandria database"}, "ground_state": {"method": "r²SCAN", "program": "our DFT code", "energy_above_hull_meV_per_atom": 8, "magnetic_order": "ferromagnetic"}, "run_times": {"this_property": ["Our DFT code, r²SCAN single point with Bader charges (16 atoms, 1,024 k-points, spin-polarised): 3.6 min on 16 vCPUs (Intel Xeon)."]}}